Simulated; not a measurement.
{"series": "dissociative adsorption, as the cover of the other sites changes (reaction: GeCl₄(g) → GeCl₃* + Cl*; crystal: Ge; face: (001)-2×1; at the two atoms of one dimer (bare Ge and bare Ge))", "what_changes": "the cover of the other sites", "about": "These values are gathered from the members' own records, and the series may have further members that aren't given here. A pair of members is compared in the methods that have both. The methods disagree on it if two put it in opposite orders, each by more than any stated margin, and it's otherwise too close to tell if one is within that margin. Signs are counted likewise. A percentage is null where the mean size is within the margin. Agreement between methods doesn't show that they're right.", "quantities": [{"quantity": "the barrier from the lowest earlier minimum on the surface to the saddle, in eV", "methods_and_checks": ["Plane-wave PAW DFT on slabs in the DFT code, with no zero-point terms. A learned potential proposed the structures, r²SCAN+rVV10 converged them, and any other method is a single point on those. This sort of step missed our check against measurements. Against 3 measured activation energies of hydrides' and HCl's sticking on Si(001) and Ge(001), with zero-point terms added and the lowest of our mechanisms for each, r²SCAN+rVV10 was off by 0.33 eV on average (98% of their mean size), and too low in each. On the same structures the error was 0.26 eV (77%) in HSE06-D3(BJ), 0.21 eV (62%) in rev-vdW-DF2, 0.19 eV (57%) in RPBE. An apparent activation energy of sticking is only a rough measure of the saddle's energy from the gas. RPBE has no dispersion term, so can put a state that dispersion binds, as it does a large adsorbed molecule, far too high. The methods' agreement is therefore also counted without it. A value “on a cluster” is a hybrid's on the slab, corrected to the named method on a cluster that is cut from it, and so isn't independent of that hybrid's."], "members": [{"member": "Cl", "r²SCAN+rVV10": 0.53, "HSE06-D3(BJ)": 0.56, "rev-vdW-DF2": 0.54, "RPBE": 0.62, "ωB97M-V on a cluster": 0.8}, {"member": "H", "r²SCAN+rVV10": 0.21, "HSE06-D3(BJ)": 0.25, "rev-vdW-DF2": 0.19, "RPBE": 0.17, "ωB97M-V on a cluster": 0.32}], "agreement": {"margin": 0.03, "all methods but RPBE and ωB97M-V on a cluster": {"on_each_member's_sign": {"agree": 2, "disagree": 0}, "on_each_pair's_order": {"agree": 1, "disagree": 0}}, "all methods": {"on_each_member's_sign": {"agree": 2, "disagree": 0}, "on_each_pair's_order": {"agree": 1, "disagree": 0}}, "HSE06-D3(BJ) against r²SCAN+rVV10": {"on_each_member's_sign": {"agree": 2, "disagree": 0}, "on_each_pair's_order": {"agree": 1, "disagree": 0}, "mean_difference": 0.035, "mean_absolute_difference_as_percent_of_the_mean_size": 9.5, "mean_absolute_difference_in_changes_between_members_as_percent_of_their_mean_size": 3.1}, "rev-vdW-DF2 against r²SCAN+rVV10": {"on_each_member's_sign": {"agree": 2, "disagree": 0}, "on_each_pair's_order": {"agree": 1, "disagree": 0}, "mean_difference": -0.005, "mean_absolute_difference_as_percent_of_the_mean_size": 4.1, "mean_absolute_difference_in_changes_between_members_as_percent_of_their_mean_size": 9.4}, "RPBE against r²SCAN+rVV10": {"on_each_member's_sign": {"agree": 2, "disagree": 0}, "on_each_pair's_order": {"agree": 1, "disagree": 0}, "mean_difference": 0.025, "mean_absolute_difference_as_percent_of_the_mean_size": 17.6, "mean_absolute_difference_in_changes_between_members_as_percent_of_their_mean_size": 40.6}, "ωB97M-V on a cluster against r²SCAN+rVV10": {"on_each_member's_sign": {"agree": 2, "disagree": 0}, "on_each_pair's_order": {"agree": 1, "disagree": 0}, "mean_difference": 0.19, "mean_absolute_difference_as_percent_of_the_mean_size": 51.4, "mean_absolute_difference_in_changes_between_members_as_percent_of_their_mean_size": 50.0}}}, {"quantity": "the largest rise on the whole way from the reactants to the products, any desorption included, in eV", "methods_and_checks": ["Plane-wave PAW DFT on slabs in the DFT code, with no zero-point terms. A learned potential proposed the structures, r²SCAN+rVV10 converged them, and any other method is a single point on those. This sort of step missed our check against measurements. Against 3 measured activation energies of hydrides' and HCl's sticking on Si(001) and Ge(001), with zero-point terms added and the lowest of our mechanisms for each, r²SCAN+rVV10 was off by 0.33 eV on average (98% of their mean size), and too low in each. On the same structures the error was 0.26 eV (77%) in HSE06-D3(BJ), 0.21 eV (62%) in rev-vdW-DF2, 0.19 eV (57%) in RPBE. An apparent activation energy of sticking is only a rough measure of the saddle's energy from the gas. RPBE has no dispersion term, so can put a state that dispersion binds, as it does a large adsorbed molecule, far too high. The methods' agreement is therefore also counted without it. A value “on a cluster” is a hybrid's on the slab, corrected to the named method on a cluster that is cut from it, and so isn't independent of that hybrid's."], "members": [{"member": "Cl", "r²SCAN+rVV10": 0.53, "HSE06-D3(BJ)": 0.56, "rev-vdW-DF2": 0.54, "RPBE": 0.9, "ωB97M-V on a cluster": 0.8}, {"member": "H", "r²SCAN+rVV10": 0.21, "HSE06-D3(BJ)": 0.25, "rev-vdW-DF2": 0.19, "RPBE": 0.46, "ωB97M-V on a cluster": 0.32}], "agreement": {"margin": 0.03, "all methods but RPBE and ωB97M-V on a cluster": {"on_each_member's_sign": {"agree": 2, "disagree": 0}, "on_each_pair's_order": {"agree": 1, "disagree": 0}}, "all methods": {"on_each_member's_sign": {"agree": 2, "disagree": 0}, "on_each_pair's_order": {"agree": 1, "disagree": 0}}, "HSE06-D3(BJ) against r²SCAN+rVV10": {"on_each_member's_sign": {"agree": 2, "disagree": 0}, "on_each_pair's_order": {"agree": 1, "disagree": 0}, "mean_difference": 0.035, "mean_absolute_difference_as_percent_of_the_mean_size": 9.5, "mean_absolute_difference_in_changes_between_members_as_percent_of_their_mean_size": 3.1}, "rev-vdW-DF2 against r²SCAN+rVV10": {"on_each_member's_sign": {"agree": 2, "disagree": 0}, "on_each_pair's_order": {"agree": 1, "disagree": 0}, "mean_difference": -0.005, "mean_absolute_difference_as_percent_of_the_mean_size": 4.1, "mean_absolute_difference_in_changes_between_members_as_percent_of_their_mean_size": 9.4}, "RPBE against r²SCAN+rVV10": {"on_each_member's_sign": {"agree": 2, "disagree": 0}, "on_each_pair's_order": {"agree": 1, "disagree": 0}, "mean_difference": 0.31, "mean_absolute_difference_as_percent_of_the_mean_size": 83.8, "mean_absolute_difference_in_changes_between_members_as_percent_of_their_mean_size": 37.5}, "ωB97M-V on a cluster against r²SCAN+rVV10": {"on_each_member's_sign": {"agree": 2, "disagree": 0}, "on_each_pair's_order": {"agree": 1, "disagree": 0}, "mean_difference": 0.19, "mean_absolute_difference_as_percent_of_the_mean_size": 51.4, "mean_absolute_difference_in_changes_between_members_as_percent_of_their_mean_size": 50.0}}}, {"quantity": "the saddle's energy from the gas, in eV", "methods_and_checks": ["Plane-wave PAW DFT on slabs in the DFT code, with no zero-point terms. A learned potential proposed the structures, r²SCAN+rVV10 converged them, and any other method is a single point on those. This sort of step missed our check against measurements. Against 3 measured activation energies of hydrides' and HCl's sticking on Si(001) and Ge(001), with zero-point terms added and the lowest of our mechanisms for each, r²SCAN+rVV10 was off by 0.33 eV on average (98% of their mean size), and too low in each. On the same structures the error was 0.26 eV (77%) in HSE06-D3(BJ), 0.21 eV (62%) in rev-vdW-DF2, 0.19 eV (57%) in RPBE. An apparent activation energy of sticking is only a rough measure of the saddle's energy from the gas. RPBE has no dispersion term, so can put a state that dispersion binds, as it does a large adsorbed molecule, far too high. The methods' agreement is therefore also counted without it. A value “on a cluster” is a hybrid's on the slab, corrected to the named method on a cluster that is cut from it, and so isn't independent of that hybrid's."], "members": [{"member": "Cl", "r²SCAN+rVV10": -0.14, "HSE06-D3(BJ)": -0.26, "rev-vdW-DF2": -0.08, "RPBE": 0.9, "ωB97M-V on a cluster": 0.0}, {"member": "H", "r²SCAN+rVV10": -0.25, "HSE06-D3(BJ)": -0.38, "rev-vdW-DF2": -0.23, "RPBE": 0.46, "ωB97M-V on a cluster": -0.29}], "agreement": {"margin": 0.03, "all methods but RPBE and ωB97M-V on a cluster": {"on_each_member's_sign": {"agree": 2, "disagree": 0}, "on_each_pair's_order": {"agree": 1, "disagree": 0}}, "all methods": {"on_each_member's_sign": {"agree": 0, "disagree": 2}, "on_each_pair's_order": {"agree": 1, "disagree": 0}}, "HSE06-D3(BJ) against r²SCAN+rVV10": {"on_each_member's_sign": {"agree": 2, "disagree": 0}, "on_each_pair's_order": {"agree": 1, "disagree": 0}, "mean_difference": -0.125, "mean_absolute_difference_as_percent_of_the_mean_size": 64.1, "mean_absolute_difference_in_changes_between_members_as_percent_of_their_mean_size": 9.1}, "rev-vdW-DF2 against r²SCAN+rVV10": {"on_each_member's_sign": {"agree": 2, "disagree": 0}, "on_each_pair's_order": {"agree": 1, "disagree": 0}, "mean_difference": 0.04, "mean_absolute_difference_as_percent_of_the_mean_size": 20.5, "mean_absolute_difference_in_changes_between_members_as_percent_of_their_mean_size": 36.4}, "RPBE against r²SCAN+rVV10": {"on_each_member's_sign": {"agree": 0, "disagree": 2}, "on_each_pair's_order": {"agree": 1, "disagree": 0}, "mean_difference": 0.875, "mean_absolute_difference_as_percent_of_the_mean_size": 448.7, "mean_absolute_difference_in_changes_between_members_as_percent_of_their_mean_size": 300.0}, "ωB97M-V on a cluster against r²SCAN+rVV10": {"on_each_member's_sign": {"agree": 1, "disagree": 0, "too_close_to_tell": 1}, "on_each_pair's_order": {"agree": 1, "disagree": 0}, "mean_difference": 0.05, "mean_absolute_difference_as_percent_of_the_mean_size": 46.2, "mean_absolute_difference_in_changes_between_members_as_percent_of_their_mean_size": 163.6}}}, {"quantity": "the adsorption energy, in eV", "methods_and_checks": ["Plane-wave PAW DFT on slabs in the DFT code, with no zero-point terms. A learned potential proposed the structures, r²SCAN+rVV10 converged them, and any other method is a single point on those. This sort of step missed our check against measurements. Against 3 measured activation energies of hydrides' and HCl's sticking on Si(001) and Ge(001), with zero-point terms added and the lowest of our mechanisms for each, r²SCAN+rVV10 was off by 0.33 eV on average (98% of their mean size), and too low in each. On the same structures the error was 0.26 eV (77%) in HSE06-D3(BJ), 0.21 eV (62%) in rev-vdW-DF2, 0.19 eV (57%) in RPBE. An apparent activation energy of sticking is only a rough measure of the saddle's energy from the gas. RPBE has no dispersion term, so can put a state that dispersion binds, as it does a large adsorbed molecule, far too high. The methods' agreement is therefore also counted without it. A value “on a cluster” is a hybrid's on the slab, corrected to the named method on a cluster that is cut from it, and so isn't independent of that hybrid's."], "members": [{"member": "Cl", "r²SCAN+rVV10": -0.67, "HSE06-D3(BJ)": -0.81, "rev-vdW-DF2": -0.61, "RPBE": 0.28, "ωB97M-V on a cluster": -0.79}, {"member": "H", "r²SCAN+rVV10": -0.45, "HSE06-D3(BJ)": -0.63, "rev-vdW-DF2": -0.43, "RPBE": 0.29, "ωB97M-V on a cluster": -0.6}], "agreement": {"margin": 0.03, "all methods but RPBE and ωB97M-V on a cluster": {"on_each_member's_sign": {"agree": 2, "disagree": 0}, "on_each_pair's_order": {"agree": 1, "disagree": 0}}, "all methods": {"on_each_member's_sign": {"agree": 0, "disagree": 2}, "on_each_pair's_order": {"agree": 0, "disagree": 0, "too_close_to_tell": 1}}, "HSE06-D3(BJ) against r²SCAN+rVV10": {"on_each_member's_sign": {"agree": 2, "disagree": 0}, "on_each_pair's_order": {"agree": 1, "disagree": 0}, "mean_difference": -0.16, "mean_absolute_difference_as_percent_of_the_mean_size": 28.6, "mean_absolute_difference_in_changes_between_members_as_percent_of_their_mean_size": 18.2}, "rev-vdW-DF2 against r²SCAN+rVV10": {"on_each_member's_sign": {"agree": 2, "disagree": 0}, "on_each_pair's_order": {"agree": 1, "disagree": 0}, "mean_difference": 0.04, "mean_absolute_difference_as_percent_of_the_mean_size": 7.1, "mean_absolute_difference_in_changes_between_members_as_percent_of_their_mean_size": 18.2}, "RPBE against r²SCAN+rVV10": {"on_each_member's_sign": {"agree": 0, "disagree": 2}, "on_each_pair's_order": {"agree": 0, "disagree": 0, "too_close_to_tell": 1}, "mean_difference": 0.845, "mean_absolute_difference_as_percent_of_the_mean_size": 150.9, "mean_absolute_difference_in_changes_between_members_as_percent_of_their_mean_size": 95.5}, "ωB97M-V on a cluster against r²SCAN+rVV10": {"on_each_member's_sign": {"agree": 2, "disagree": 0}, "on_each_pair's_order": {"agree": 1, "disagree": 0}, "mean_difference": -0.135, "mean_absolute_difference_as_percent_of_the_mean_size": 24.1, "mean_absolute_difference_in_changes_between_members_as_percent_of_their_mean_size": 13.6}}}, {"quantity": "the reaction energy, in eV", "methods_and_checks": ["Plane-wave PAW DFT on slabs in the DFT code, with no zero-point terms. A learned potential proposed the structures, r²SCAN+rVV10 converged them, and any other method is a single point on those. This sort of step missed our check against measurements. Against 3 measured activation energies of hydrides' and HCl's sticking on Si(001) and Ge(001), with zero-point terms added and the lowest of our mechanisms for each, r²SCAN+rVV10 was off by 0.33 eV on average (98% of their mean size), and too low in each. On the same structures the error was 0.26 eV (77%) in HSE06-D3(BJ), 0.21 eV (62%) in rev-vdW-DF2, 0.19 eV (57%) in RPBE. An apparent activation energy of sticking is only a rough measure of the saddle's energy from the gas. RPBE has no dispersion term, so can put a state that dispersion binds, as it does a large adsorbed molecule, far too high. The methods' agreement is therefore also counted without it. A value “on a cluster” is a hybrid's on the slab, corrected to the named method on a cluster that is cut from it, and so isn't independent of that hybrid's."], "members": [{"member": "Cl", "r²SCAN+rVV10": -1.86, "HSE06-D3(BJ)": -2.01, "rev-vdW-DF2": -1.48, "RPBE": -0.31, "ωB97M-V on a cluster": -1.93}, {"member": "H", "r²SCAN+rVV10": -2.53, "HSE06-D3(BJ)": -2.76, "rev-vdW-DF2": -2.22, "RPBE": -1.34, "ωB97M-V on a cluster": -2.68}], "agreement": {"margin": 0.03, "all methods but RPBE and ωB97M-V on a cluster": {"on_each_member's_sign": {"agree": 2, "disagree": 0}, "on_each_pair's_order": {"agree": 1, "disagree": 0}}, "all methods": {"on_each_member's_sign": {"agree": 2, "disagree": 0}, "on_each_pair's_order": {"agree": 1, "disagree": 0}}, "HSE06-D3(BJ) against r²SCAN+rVV10": {"on_each_member's_sign": {"agree": 2, "disagree": 0}, "on_each_pair's_order": {"agree": 1, "disagree": 0}, "mean_difference": -0.19, "mean_absolute_difference_as_percent_of_the_mean_size": 8.7, "mean_absolute_difference_in_changes_between_members_as_percent_of_their_mean_size": 11.9}, "rev-vdW-DF2 against r²SCAN+rVV10": {"on_each_member's_sign": {"agree": 2, "disagree": 0}, "on_each_pair's_order": {"agree": 1, "disagree": 0}, "mean_difference": 0.345, "mean_absolute_difference_as_percent_of_the_mean_size": 15.7, "mean_absolute_difference_in_changes_between_members_as_percent_of_their_mean_size": 10.4}, "RPBE against r²SCAN+rVV10": {"on_each_member's_sign": {"agree": 2, "disagree": 0}, "on_each_pair's_order": {"agree": 1, "disagree": 0}, "mean_difference": 1.37, "mean_absolute_difference_as_percent_of_the_mean_size": 62.4, "mean_absolute_difference_in_changes_between_members_as_percent_of_their_mean_size": 53.7}, "ωB97M-V on a cluster against r²SCAN+rVV10": {"on_each_member's_sign": {"agree": 2, "disagree": 0}, "on_each_pair's_order": {"agree": 1, "disagree": 0}, "mean_difference": -0.11, "mean_absolute_difference_as_percent_of_the_mean_size": 5.0, "mean_absolute_difference_in_changes_between_members_as_percent_of_their_mean_size": 11.9}}}]}